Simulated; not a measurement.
{"formula": "NiSi", "space_group": "P2_13", "property": "electron–phonon coupling and superconductivity", "method": {"name": "Harmonic phonons and their coupling to the electrons by linear response in r²SCAN, without spin–orbit coupling, and then the isotropic Eliashberg equations, with an assumed μ* of 0.13, the conventional value (arXiv:cond-mat/9604124), which we take at the phonons' root mean square energy", "program": "dft", "known_error": "In our tests on 39 superconductors it gave 0.3 to 5.5 times the measured transition temperature, and typically 1.3 times, on 20 its λ was typically 1.5 times the value inferred from experiment, and a few metals that hardly superconduct, or don't, got transitions of up to 12 K."}, "notes": ["The mesh of phonons stands for a supercell 13 Å wide. The electrons' smearing of 0.4 eV, with which the phonons were calculated, can hide a weak charge-density wave. For the sums over the Fermi surface, the phonons and their coupling were interpolated onto a much denser mesh.", "A transition temperature of zero means that none was found down to 0.1 K.", "The remaining notes are on the crystal's structure and ground state.", "The measured crystal that matches it was made under high pressure, and may be only metastable at normal pressure.", "A real form can lie above another if it is made at high pressure or temperature. DFT can also misrank two forms, as r²SCAN puts rutile above anatase, and hcp Co above bcc."], "caution": "Some of these results are doubtful; see the notes after them.", "values": {"electron_phonon_coupling_lambda": 0.24, "lambda_by_the_element_that_moves": {"Ni": 0.17, "Si": 0.07}, "three_lowest_branches_share_of_lambda_percent": 34, "most_strongly_coupled_share_of_the_zone_that_gives_half_of_lambda_percent": 30, "superconducting_temperature_K": 0.0, "superconducting_temperature_at_other_mu_star_K": {"0.10": 0, "0.16": 0}, "superconducting_temperature_anisotropic_K": 0.0, "sommerfeld_coefficient_with_phonon_enhancement_mJ_per_K2_per_mol_of_formula_units": 1.6, "states_of_both_spins_at_fermi_level_per_eV_per_atom": 0.27, "plasma_energy_eV": 2.9, "root_mean_square_fermi_speed_1e6_m_per_s": 0.36, "coupling_weighted_logarithmic_mean_phonon_energy_meV": 17, "coupling_weighted_root_mean_square_phonon_energy_meV": 23, "lambda_times_mean_square_phonon_energy_meV2": 130, "phonon_energy_below_which_half_of_lambda_lies_meV": 18, "highest_phonon_energy_meV": 50}, "measured": ["Measured on NiSi (Pnma): Sommerfeld coefficient 0.865 mJ/(K² mol of atoms).", "Measured on NiSi (Pnma): plasma energy 3.8 eV (Drude fit to optical constants)."], "structure": {"cell": {"a": 4.464}, "sites": [["Ni", "4a", 0.1013, 0.1013, 0.1013], ["Si", "4a", 0.4031, 0.4031, 0.4031]], "relaxed_in": "r²SCAN", "starting_structure": "a measured one from the Crystallography Open Database"}, "ground_state": {"method": "r²SCAN", "program": "dft", "energy_above_hull_meV_per_atom": 108, "magnetic_order": "none"}, "notes_on_the_results": {"notes": ["The density of states is averaged over much less than 0.1 eV, and a mean over that range differs from it.", "With an eighth of the points on the mesh for the Fermi surface, λ comes out within 1%. The full mesh's density of states is within 3% of the converged one. The phonons' own mesh wasn't refined. The phonons were calculated directly at none of the wavevectors that would double the primitive cell, so an instability there could be missed.", "The remaining notes are on the crystal's structure and ground state.", "The crystal lies 108 meV per atom above another structure of this formula, a measured one (COD 2300558) in space group Pnma."]}, "run_times": {"this_property": ["r²SCAN single point, 2 runs (8 atoms): 4 s (5×5×5 k-mesh) and 9 s (1,024 k-points) on 4 vCPUs (Intel Xeon 6975P-C).", "r²SCAN relaxation (8 atoms, 432 k-points, 4 steps): 18 s on 4 vCPUs (Intel Xeon Platinum 8259CL).", "r²SCAN DFPT electron–phonon coupling with its ground state, Boltzmann resistivity and Eliashberg equations (8 atoms, 6×6×6 k-mesh, 3×3×3 q-mesh, 18×18×18 fine k- and q-mesh): 3.7 min on 60 vCPUs (AMD EPYC).", "Together these used 3.8 vCPU-hours."]}}